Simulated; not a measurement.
{"formula": "HgSe", "space_group": "F-43m", "property": "the elastic constants, and the bulk, shear and Young's moduli", "method": {"name": "small strains, starting from the crystal as relaxed in vdW-DF3-opt2", "program": "VASP 6.6.1", "run_in": "vdW-DF3-opt2", "as_run": ["VASP strained the relaxed crystal, in vdW-DF3-opt2."], "in_general": "The cell is strained slightly along each independent direction, its atoms are relaxed, and the elastic constants are read from the stresses, in the ground state's own method and magnetic order. The moduli are Hill's means for a dense polycrystal at 0 K. They say how a perfect crystal gives at first, and nothing of when it yields or breaks. Our DFT code, VASP or ABINIT gives the forces and stresses, and our own scripts fit the constants to them. Outside our DFT code they also relax the atoms, and they correct VASP's stress for its cutoff."}, "notes": ["VASP strained the relaxed crystal, in vdW-DF3-opt2."], "caution": "Some of these results are doubtful; see the notes after them.", "values": {"bulk_modulus_in_GPa": 47, "shear_modulus_in_GPa": 12, "Young's_modulus_in_GPa": 33}, "structure": {"cell": {"a": 6.199}, "sites": [["Hg", "4a", 0, 0, 0], ["Se", "4c", 0.25, 0.25, 0.25]], "relaxed_in": "vdW-DF3-opt2", "starting_structure": "a measured one from the Crystallography Open Database"}, "notes_on_the_results": {"notes": ["Elastic constants in GPa (atoms relaxed under strains of about 2%): C₁₁ = 55.1, C₁₂ = 43.1, C₄₄ = 19.0.", "A polycrystal, by Hill's mean: bulk modulus 47.1 GPa, shear modulus 12.0 GPa, Young's modulus 33.1 GPa, Poisson's ratio 0.38. The crystal is so anisotropic that the mean is only a rough guide, since Reuss's and Voigt's bounds put the shear modulus between 10.2 and 13.8 GPa."]}, "run_times": {"this_calculation": ["The learned potential PET-OMat, finite-difference Hessian to precondition DFT's relaxation, 2 runs (2 atoms): 9 s each on 4 vCPUs (AMD EPYC).", "VASP, vdW-DF3-opt2 relaxation in a fixed cell for the elastic constants, 2 runs (2 atoms, 19×19×19 k-mesh, 3 steps): 6.1 to 7.3 min each on 16 vCPUs.", "Together these used 3.6 vCPU-hours."]}}